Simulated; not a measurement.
{"title": "Sc dissolved in WSi₂", "series": ["Guests in WSi₂, on the Si site", "Guests in WSi₂, on the W site", "Sc in silicides, on a metal's site", "Sc in silicides, on a non-metal's site"], "method": "Plane-wave PAW DFT in our DFT code, in a neutral periodic cell of the ideal crystal, of fixed size, at 0 K, with no zero-point energy or spin–orbit coupling. The learned potential PET-OMat-S 1.0 proposed starting structures, and gives none of the values. r²SCAN relaxed them with quicker settings: a 2×2×2 k-mesh, a smearing of 0.2 eV, coarser grids, larger cores for a host's late metals, and plane waves that fade out around 390 eV. r²SCAN's energies are single points at those structures, on a 5×5×5 mesh (interpolated from a coarser one) with that cutoff at 390 eV and a search for lower electronic and magnetic states, and are extrapolated from a smearing of 0.1 eV to none. PBEsol, RPBE and optB86b-vdW gave single points on the coarse mesh, with spin only where r²SCAN has moments and with those structures stretched to each one's own lattice, and take r²SCAN's correction for the mesh.", "definitions": "A solution energy is that of putting one guest atom in the crystal, and is positive where that costs energy. The guest comes from hexagonal close-packed Sc. A removed host atom goes to a reservoir at either of two limits. Each is where the host meets that pure element (body-centred cubic W; diamond-cubic Si) or, if that comes first, where the other element's vacancies cost nothing. Each method has its own limits, which are named as in r²SCAN. These are outer bounds, which ignore antisites, the host's other compounds and any that the guest would form. A relaxation volume is by how much the defect would swell the crystal at a fixed shape (which the bulk modulus also assumes), from the cell's pressure. The strain energy is roughly what that swelling would take off the solution energy, and hasn't been taken off. A route's highest saddle includes the making of any vacancy, and so is its activation energy in equilibrium, along its easiest direction. Routes and sites that aren't listed aren't compared, and may be lower.", "known_errors": "These solution energies haven't been checked against measurements. In compounds, activation energies were on average 51% off the measured ones, and 9 of 10 were too high. That misses our mark for the values. In tests, a final mesh 1.6 times as dense moved 9 solution energies by 0.03 eV on average (0.9% of their size, and 0.06 eV at most). Cells of twice the size moved 15 solution energies by 0.05 eV on average (1.4% of their size, and 0.19 eV at most). VASP in our DFT code's place moved 9 solution energies by 0.01 eV on average (0.3% of their size, and 0.03 eV at most).", "doubts": ["Some of these results are doubtful; see the notes after them."], "host": {"name": "WSi₂", "structure": "tetragonal MoSi₂ type", "space_group": "I4/mmm (139)", "r²SCAN lattice constants, Å": [3.212, 3.212, 7.804], "r²SCAN bulk modulus, GPa": 234, "supercell": "192 sites, at least 15.03 Å from their images", "formation energy, eV per atom": {"r²SCAN": -0.31, "PBEsol": -0.45, "RPBE": -0.3, "optB86b-vdW": -0.31}, "r²SCAN mean Bader charges, e": {"W": 0.09, "Si": -0.04}, "r²SCAN chemical potentials, in eV from the pure elements'": {"W-rich": {"W": 0.0, "Si": -0.47}, "Si-rich": {"W": -0.94, "Si": 0.0}}}, "sites": {"on the W site": {"solution energy, eV": {"against pure W": {"r²SCAN": 1.1, "PBEsol": 0.78, "RPBE": 0.84, "optB86b-vdW": 0.64}, "W-rich": {"r²SCAN": 1.1, "PBEsol": 0.78, "RPBE": 0.84, "optB86b-vdW": 0.64}, "Si-rich": {"r²SCAN": 0.17, "PBEsol": -0.56, "RPBE": -0.07, "optB86b-vdW": -0.28}}, "agreement": "r²SCAN, PBEsol, RPBE and optB86b-vdW put its value against pure W from 0.64 to 1.10 eV, a spread of 42% of r²SCAN's value.", "in r²SCAN": {"guest's nearest atoms' distances, Å": {"Si": [2.62, 2.62, 2.65, 2.65, 2.65, 2.65, 2.65, 2.65, 2.65, 2.65], "W": [3.21, 3.21, 3.21, 3.21]}, "guest's Bader charge, e": 1.31, "guest's Bader volume, Å³": 9.2, "guest's moment, μB": 0.0, "relaxation volume, Å³": 6.2, "those distances in the perfect crystal, Å": {"Si": [2.61, 2.61, 2.61, 2.61, 2.61, 2.61, 2.61, 2.61, 2.61, 2.61], "W": [3.21, 3.21, 3.21, 3.21]}, "guest's distance from the site, Å": 0.0, "largest move of a host atom, Å": 0.04, "strain energy of the fixed cell, eV": 0.01, "atoms around the guest (x y z from it, Å)": "Si 0.00 0.00 -2.62; Si 0.00 0.00 2.62; Si 1.63 -1.63 -1.30; Si 1.63 -1.63 1.30; Si -1.63 1.63 -1.30; Si -1.63 1.63 1.30; Si 1.63 1.63 -1.30; Si -1.63 -1.63 -1.30; Si 1.63 1.63 1.30; Si -1.63 -1.63 1.30; W -3.21 0.00 0.00; W 0.00 3.21 0.00; W 0.00 -3.21 0.00; W 3.21 0.00 0.00"}}, "on the Si site": {"solution energy, eV": {"against pure Si": {"r²SCAN": 1.23, "PBEsol": 1.41, "RPBE": 1.24, "optB86b-vdW": 1.02}, "W-rich": {"r²SCAN": 0.76, "PBEsol": 0.74, "RPBE": 0.78, "optB86b-vdW": 0.56}, "Si-rich": {"r²SCAN": 1.23, "PBEsol": 1.41, "RPBE": 1.24, "optB86b-vdW": 1.02}}, "agreement": "r²SCAN, PBEsol, RPBE and optB86b-vdW put its value against pure Si from 1.02 to 1.41 eV, a spread of 32% of r²SCAN's value.", "in r²SCAN": {"guest's nearest atoms' distances, Å": {"Si": [2.64, 2.67, 2.67, 2.67, 2.67, 3.17, 3.17, 3.17, 3.17], "W": [2.67, 2.72, 2.72, 2.73, 2.73]}, "guest's Bader charge, e": 1.43, "guest's Bader volume, Å³": 8.9, "guest's moment, μB": 0.0, "relaxation volume, Å³": 9.3, "those distances in the perfect crystal, Å": {"Si": [2.58, 2.63, 2.63, 2.63, 2.63, 3.21, 3.21, 3.21, 3.21], "W": [2.61, 2.61, 2.61, 2.61, 2.61]}, "guest's distance from the site, Å": 0.04, "largest move of a host atom, Å": 0.1, "strain energy of the fixed cell, eV": 0.02, "atoms around the guest (x y z from it, Å)": "Si 0.00 0.00 2.64; Si -1.64 -1.64 -1.33; Si 1.64 -1.64 -1.33; Si -1.64 1.64 -1.33; Si 1.64 1.64 -1.33; W 0.00 0.00 -2.67; W -1.66 -1.66 1.39; W 1.66 -1.66 1.39; W -1.66 1.66 1.39; W 1.66 1.66 1.39; Si 0.00 -3.17 0.05; Si 3.17 0.00 0.05; Si -3.17 0.00 0.05; Si 0.00 3.17 0.05"}}}, "compared": {"W-rich": {"lowest of these sites": {"r²SCAN": "Si site", "PBEsol": "Si site", "RPBE": "Si site", "optB86b-vdW": "Si site"}, "each route's highest saddle over the guest on its lowest site, eV": {"by W vacancies": {"r²SCAN": 10.32, "PBEsol": 9.8, "RPBE": 9.15, "optB86b-vdW": 9.31}}}, "Si-rich": {"lowest of these sites": {"r²SCAN": "W site", "PBEsol": "W site", "RPBE": "W site", "optB86b-vdW": "W site"}, "each route's highest saddle over the guest on its lowest site, eV": {"by W vacancies": {"r²SCAN": 9.05, "PBEsol": 8.42, "RPBE": 8.19, "optB86b-vdW": 8.31}}}}, "notes_on_the_results": {"doubts": ["The route by W vacancies has doubts, which its own record lists."]}, "run_times": ["r²SCAN relaxation of the perfect supercell, in our DFT code (192 atoms): 130 s on 16 vCPUs (AMD EPYC).", "r²SCAN single points at the full cutoff, on the fine mesh with a search for lower electronic states, and on the coarse mesh, in our DFT code (192 atoms): 956 s on 32 vCPUs (AMD EPYC).", "single points in PBEsol, RPBE, optB86b-vdW, in our DFT code (192 atoms): 189 s on 8 vCPUs (AMD EPYC).", "relaxations of a reference crystal or molecule in each functional, in our DFT code, 8 runs (1 to 8 atoms): 4 to 53 s each on 8 vCPUs (AMD EPYC).", "a search for single sites' forms with the learned potential PET-OMat-S 1.0, which only proposes structures, 2 runs (192 atoms): 130 to 135 s each on 4 vCPUs (AMD EPYC).", "r²SCAN relaxations of one site, in our DFT code, 2 runs (192 atoms): 181 to 182 s each on 8 vCPUs (AMD EPYC).", "r²SCAN single points at the full cutoff, on the fine mesh with a search for lower electronic states, and on the coarse mesh, in our DFT code, 2 runs (192 atoms): 52 to 58 s each on one H100.", "single points in PBEsol, RPBE, optB86b-vdW, in our DFT code, 2 runs (192 atoms): 13 to 14 s each on one H100."]}